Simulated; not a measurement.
{"formula": "BaFe2F8", "space_group": "C2", "property": "piezoelectric response", "method": {"name": "r²SCAN+U (U = 2.5 eV on Fe), from the Berry phases and stresses of strained cells, the Born charges and the vibrations at Γ, at 0 K, with those charges from Berry phases, and with the electronic permittivity in HSE06, in its magnetic order", "program": "dft", "known_error": "In our tests of r²SCAN on three crystals like wurtzite, d₃₃ was 2 to 20% from the measured one, and a soft crystal's coefficients, or those whose electrons' and atoms' parts largely cancel, can be much further off; none of those tests was on a magnet."}, "notes": ["Perturbation theory here doesn't take r²SCAN with spin, so the electronic permittivity, on which k² and g rest in part, is HSE06's. In our tests HSE06's electronic permittivity was 5% below the measured one in MnO, and 7 to 25% below PBEsol+U's in four oxides.", "The coefficients are the independent ones of one domain, in Voigt's notation, with x along a and y in the plane of a and b. e is for a held strain, and d for a free crystal. Both change sign in the inverted crystal.", "The remaining notes are on the crystal's structure and ground state.", "In our tests on five chlorides and bromides, the gap in r²SCAN with a U was up to 1.5 eV too narrow. We have tested no fluoride, whose gap may be several eV too narrow.", "r²SCAN+U can choose the wrong magnetic order, or give one to a crystal that really has none."], "structure": {"cell": {"a": 13.879, "b": 4.686, "c": 4.757, "beta": 98.74}, "sites": [["Ba", "2a", 0, 0, 0], ["Fe", "4c", 0.1948, 0.6517, 0.7176], ["F", "4c", 0.0909, 0.4765, 0.8725], ["F", "4c", 0.099, 0.8903, 0.5159], ["F", "4c", 0.2017, 0.3788, 0.4191], ["F", "4c", 0.2039, 0.933, 0.0372]], "relaxed_in": "r²SCAN+U (U = 2.5 eV on Fe)", "starting_structure": "a guess, made by putting other elements into another crystal's structure, and relaxing or resizing it with learned potentials"}, "values": {"largest_longitudinal_e_C_per_m2": 0.26, "largest_longitudinal_d_pC_per_N": 6.1, "largest_shear_d_pC_per_N": 16.7, "size_of_hydrostatic_d_pC_per_N": 1.6, "largest_longitudinal_g_mV_m_per_N": 76.1, "largest_thickness_coupling_k2_percent": 1.0, "largest_shear_thickness_coupling_k2_percent": 8.1, "largest_clamped_film_e31f_C_per_m2": 0.54, "largest_harvesting_figure_GPa": 3.9, "e_C_per_m2": {"e14": -0.32, "e16": -0.04, "e21": 0.06, "e22": 0.22, "e23": -0.03, "e25": -0.01, "e34": -0.28, "e36": -0.05}, "d_pC_per_N": {"d14": -10.8, "d16": -6.3, "d21": 0.0, "d22": 3.0, "d23": -1.5, "d25": 1.1, "d34": -9.8, "d36": -6.1}, "elastic_constants_GPa": {"C11": 104, "C12": 45.6, "C13": 40.6, "C22": 99.7, "C23": 45.4, "C33": 115, "C44": 38.2, "C55": 28.3, "C66": 32.2, "C15": -15.8, "C25": -12.3, "C35": 3.1, "C46": -15.1}}, "ground_state": {"method": "r²SCAN+U", "program": "dft", "energy_above_hull_meV_per_atom": 4, "magnetic_order": "antiferromagnetic"}, "notes_on_the_results": {"notes": ["The longitudinal e is largest in size along (x, y, z) = (0.38, 0.51, 0.77), at −0.26 C/m². Of that, +0.04 comes from the electrons with the atoms held, and −0.30 from the atoms' shifts, to which the vibration at 91 cm⁻¹ (59% Ba, 25% F and 16% Fe, by kinetic energy) gives −0.21.", "A plate's most nearly longitudinal thickness vibration has a coupling k² of up to 1.0%, with the plate's normal along (x, y, z) = (0.51, 0.55, 0.67). Along it, the static permittivity with the cell held is 8.5, and the stiffness against stretching is 89 GPa. A shear thickness vibration's k² is up to 8.1%, with the normal along (x, y, z) = (0.61, 0.00, 0.79). Its motion is along (x, y, z) = (0.00, 1.00, 0.00), with an e of 0.37 C/m² in size and a stiffness at zero field of 21.4 GPa. The static permittivity along that normal is 8.2.", "In a film that its substrate holds in the plane, the transverse coefficient e₃₁,f, which is the charge on its faces for a stretch in the plane, is up to 0.54 C/m² in size, with the film's normal along (x, y, z) = (0.74, 0.39, 0.54). With that normal, e₃₁,f is +0.54 C/m² for a stretch along (x, y, z) = (0.01, 0.80, −0.60), against −0.02 for one across that. Of the +0.54, +0.02 comes from the electrons with the atoms held, and +0.52 from the atoms' shifts, to which the vibration at 91 cm⁻¹ (59% Ba, 25% F and 16% Fe, by kinetic energy) gives +0.29. The harvesting figure e₃₁,f²/ε is up to 3.9 GPa, with the normal along (x, y, z) = (0.75, 0.39, 0.54), where the film's relative permittivity is 8.5.", "In size, the largest longitudinal d is 6.1 pC/N, along (x, y, z) = (0.52, 0.52, 0.68). The largest voltage coefficient g of a plate with electrodes on its faces, which is d over the free crystal's permittivity, both along its normal, is 76.1 mV m/N, along (x, y, z) = (0.53, 0.53, 0.67). The largest shear coefficient of any cut is 16.7 pC/N in size, with the field along (x, y, z) = (0.63, 0.00, 0.77), and the shear in a plane that contains the field. The hydrostatic coefficient, which is the polarisation that an equal pressure on all sides gives, is 1.6 pC/N in size. For a field along the polar axis, in whichever sense gives the larger result, the least of the three principal strain coefficients is −1.6 pC/N.", "For comparison, the crystal was relaxed again and calculated wholly in PBEsol, with a U of 3.5 eV on Fe. Its volume there is 0.6% smaller. Its gap on the k-mesh is then 3.13 eV. That gives a largest longitudinal e of 0.26 C/m² and d of 5.9 pC/N. That relaxation, and any run in PBEsol with phonons or Berry phases, count in this record's times, but not in its values."]}, "run_times": {"this_property": ["r²SCAN+U finite-difference Γ-point phonons with their ground state (11 atoms, 60 k-points, spin-polarised): 6.0 min on 16 vCPUs (Intel Xeon).", "r²SCAN+U single point with Berry-phase polarisation, 43 runs (11 atoms, spin-polarised): from 7 s to 48 s (both of those: 5×5×5 k-mesh) on 16 vCPUs, summing to 13 min.", "HSE06 single point (11 atoms, 15 k-points, spin-polarised): 22 s on 16 vCPUs (Intel Xeon).", "HSE06 DFPT permittivity and Born charges with their ground state (11 atoms, 15 k-points, further k-points of its own for the field's response, spin-polarised): 3.5 min on 16 vCPUs (Intel Xeon).", "PBEsol+U single point (11 atoms, 60 k-points, spin-polarised): 15 s on 4 vCPUs (Intel Xeon).", "PBEsol+U single point (11 atoms, 240 k-points, spin-polarised): 11 s on 16 vCPUs (AMD EPYC).", "PBEsol+U relaxation (11 atoms, 60 k-points, spin-polarised, 5 steps): 17 s on 16 vCPUs (Intel Xeon).", "PBEsol+U single point with band energies, 2 runs (11 atoms, 240 k-points, spin-polarised): 44 s (bands at 76 k-points) and 75 s (bands at 242 k-points) on 16 vCPUs (Intel Xeon).", "PBEsol+U DFPT Γ-point phonons, permittivity and Born charges with their ground state (11 atoms, 60 k-points, further k-points of its own for the field's response, spin-polarised): 35 s on 16 vCPUs (AMD EPYC).", "PBEsol+U single point with Berry-phase polarisation, 9 runs (11 atoms, 6×6×6 k-mesh, spin-polarised): 11 to 29 s each on 16 vCPUs (Intel Xeon), summing to 2.7 min.", "Together these used 7.7 vCPU-hours."]}}